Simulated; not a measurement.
{"formula": "MnSc2ZrS6", "space_group": "R3", "property": "magnetocrystalline anisotropy and orbital moments", "method": {"name": "r²SCAN with spin–orbit coupling, in the projected form, by second variation", "program": "dft", "known_error": "On insulators with first-row d³ or high-spin d⁵ ions in our tests, it missed the measured anisotropy by up to 0.35 meV per magnetic atom. On eight of those in the DFT code, second variation missed by up to 0.13 meV, which was half of that crystal's measured value, and gave the wrong sign for one with a tiny anisotropy. r²SCAN has no unique form for spins that can tilt. On 60 random magnets with small cells, in the DFT code but with older PAW data and coarser k-meshes, the spin–orbit part in its multicollinear form, which we trust less, differed from the projected form's by a median of 21%, and had the other sign for 6. In the projected form, second variation came within 10% of self-consistent runs for 56 of the 58 of those that had both."}, "notes": ["These values belong to the calculated collinear order, which may well not be the real one, and another order would have others.", "The anisotropy is for 0 K, and includes the dipolar energy. We haven't tested the orbital moments against measurements.", "The remaining notes are on the crystal's structure and ground state.", "r²SCAN can choose the wrong magnetic order, or give one to a crystal that really has none."], "caution": "The crystal's structure or ground state is in some doubt; see the notes after the results.", "structure": {"cell": {"a": 6.429, "c": 17.606}, "sites": [["Mn", "3a", 0, 0, 0], ["Sc", "3a", 0, 0, 0.1949], ["Sc", "3a", 0, 0, 0.6965], ["Zr", "3a", 0, 0, 0.5048], ["S", "9b", -0.0028, 0.3084, 0.6009], ["S", "9b", 0.006, 0.6918, 0.1]], "relaxed_in": "r²SCAN", "starting_structure": "a calculated one from the Alexandria database"}, "values": {"anisotropy_constant_MJ_per_m3": 0.016, "anisotropy_energy_meV_per_magnetic_atom": 0.021, "easy_axis": "[0.01 1 0]", "hard_axis": "[1 0.50 0.33]", "direction_is_clear_of_the_known_error": false, "orbital_moments_μB": {"spins along [0.01 1 0]": {"Mn": 0.004}, "spins along [1 0.48 −0.30]": {"Mn": 0.005}}}, "ground_state": {"method": "r²SCAN", "program": "dft", "energy_above_hull_meV_per_atom": 56, "magnetic_order": "antiferromagnetic"}, "notes_on_the_results": {"notes": ["In the calculated order, spins are opposed in 2/3 of the Mn–Mn pairs at 6.43 Å and in 1/3 at 6.94 Å. The real crystal's pattern can be another.", "Spin–orbit coupling is added to the collinear state by second variation. In r²SCAN the spin moments within atomic spheres are Mn ±4.29 μB. Without spin–orbit coupling, and on a rough k-mesh, the gap is about 1.5 eV.", "The easiest direction comes out as [0.01 1 0]. Spins along [1 0.48 −0.30] cost 0.0209 meV per magnetic atom more, and along [1 0.50 0.33], the hardest, 0.0366. The barrier between the first two is K = 0.0160 MJ/m³, to within about 0.0001 from the k-points and their smearing. K is less than semilocal functionals usually miss by in an insulator, so which direction is easier isn't settled. The order has less symmetry than the crystal, and this is for the domain whose spins are reversed by the shortest step along [110] and kept by that along b.", "In meV per magnetic atom, the energy along [1 0.48 −0.30] less that along [0.01 1 0] is made of +0.0126 from spin–orbit coupling in second variation and +0.0084 from the dipolar fields between the atoms (without a sample's shape). Half the change in each element's spin–orbit energy is Mn +0.0077, Sc +0.0012, Zr +0.0031, S +0.0006. That splits what two elements cause together equally between them, and would add up to the first part if second order were exact.", "Orbital moments are means over a site's atoms, projected on orthogonalised (Löwdin) atomic orbitals, in second variation, and positive where parallel to the atom's spin.", "The dipolar part is summed over the spin density of the run without spin–orbit coupling. It leaves out each atom's field on itself, taking an atom to be all the points that lie nearest to it. With touching spheres as the atoms, it would be +0.0080 meV per magnetic atom, in place of +0.0084.", "In its projected form, r²SCAN sees the spin density only along the direction that is being tested, so a tilt of the spins away from that direction has no exchange field.", "The finest k-mesh has 192 points, with a smearing of 0.05 eV. The directions are compared by their free energies at that smearing. The PAW data and the cutoff, of 528 eV, are the defaults of the DFT code.", "The remaining notes are on the crystal's structure and ground state.", "Without a U, the gap in r²SCAN of a compound with moments on an open d shell can be several times too narrow."]}, "run_times": {"this_property": ["r²SCAN single point (20 atoms, 24 k-points, spin-polarised): 48 s on 4 vCPUs (Intel Xeon).", "NumPy and SciPy, dipolar sum over the spin density: 22 s on 4 vCPUs (Intel Xeon).", "r²SCAN single point with force-theorem magnetic anisotropy, continued from the converged state, 2 runs (20 atoms, 24 k-points, spin-polarised): 1.9 min and 8.1 min (192-point k-mesh for the non-self-consistent bands) on 4 vCPUs (Intel Xeon).", "Together these used 44 vCPU-minutes."]}}